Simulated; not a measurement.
{"formula": "Y4SiSe3", "space_group": "Pm-3m", "property": "optical response and colour of a metal", "method": {"name": "r²SCAN", "program": "dft", "known_error": "In our tests on 21 metals, its reflectance near 633 nm missed the measured one by 4 percentage points in the median, but by 19 to 28 in copper, TiN and AuAl₂, and in an earlier test by 38 in VN."}, "notes": ["The spectrum is that of independent particles, without local fields or spin–orbit coupling. The free electrons' damping isn't calculated, but taken as 0.1 eV. The transitions between bands are smeared by 0.1 eV, and their lifetimes, which would smooth peaks and dips, are left out.", "A reflectance is a flat surface's at normal incidence, and the colour is that of its mirror reflection in daylight. They and ε are means over polarisations. The film is free-standing and has that mean ε, and the sunlight is AM1.5G. The sphere is far smaller than the wavelength, and a value for a range is a mean over photon energy.", "The lowest plasmon is taken as the first energy at which ε₁ rises through zero with an ε₂ under 2, or under 5 if that zero is sharp. The strongest peak of energy loss can lie far higher. Over 8 eV ε₁ often grazes zero, so the plasmon can be many eV wide, and another zero could have counted. Its energy hasn't been tested against measurement."], "structure": {"cell": {"a": 5.786}, "sites": [["Y", "1a", 0, 0, 0], ["Y", "3c", 0, 0.5, 0.5], ["Si", "1b", 0.5, 0.5, 0.5], ["Se", "3d", 0.5, 0, 0]], "relaxed_in": "r²SCAN", "starting_structure": "a calculated one from the Alexandria database"}, "values": {"unscreened_plasma_energy_of_free_electrons_eV": 4.3, "lowest_plasmon_eV": 16.67, "interband_onset_eV": null, "reflectance_percent": {"450 nm": 30, "550 nm": 28, "633 nm": 29, "650 nm": 30}, "permittivity_at_633_nm": {"ε1": 1.7, "ε2": 6.0}, "interband_ε2": {"0.5 eV": 25, "0.75 eV": 15, "1 eV": 4.4, "1.25 eV": 6.2, "1.5 eV": 5.8, "2 eV": 5.9, "3 eV": 6.5, "5 eV": 6.9}, "colour_CIELAB": {"L*": 60, "a*": 2, "b*": -1, "C*": 3}, "sunlight_absorbed_by_an_opaque_piece_percent": 54, "daylight_through_a_10_nm_film_percent": 55, "absorption_of_a_small_sphere_in_water_um2_per_um3": {"400 to 700 nm": 21, "700 to 1350 nm": 17}, "mean_interband_ε2_from_800_to_2500_nm": 10}, "ground_state": {"method": "r²SCAN", "program": "dft", "energy_above_hull_meV_per_atom": 19, "magnetic_order": "none"}, "notes_on_the_results": {"notes": ["The mean ε₁ first rises through zero at 1.65 eV, but with an ε₂ of 6.4 that is too damped to count as a plasmon. The lowest zero that is sharp, or has little loss, is the plasmon at 16.67 eV.", "Up to 8 eV, the mean ε₂ of the transitions between bands has local peaks of 7.1 at 2.8 eV and 8.7 at 5.4 eV. It is already over 1 at 0.3 eV, the lowest energy that is looked at, so no onset is given. A clear window, in which it stays under 1 just above the plasmon, is looked for only where the plasmon lies under 5 eV.", "Between 0.5 and 5 eV, a small sphere of it in water absorbs with its most prominent peak at 3.28 eV, where its cross-section for each volume is 30 μm² per μm³ and ε is 2.3 + 5.4i. The sphere's plasmon needs ε₁ near −3.5 and a small ε₂.", "The remaining notes are on the crystal's structure and ground state.", "The crystal lies 19 meV per atom above another structure of this formula, one built by analogy with a form of Y₄SiS₃, in space group I4/mmm."]}, "run_times": {"this_property": ["r²SCAN single point with independent-particle optics (8 atoms, 500 k-points, 125 bands, k·p interpolation between the k-points): 57 s on 4 vCPUs (Intel Xeon)."]}}